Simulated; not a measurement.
{"formula": "Zn4Ga", "space_group": "R-3m", "property": "optical response and colour of a metal", "method": {"name": "r²SCAN", "program": "dft", "known_error": "In our tests on 21 metals, its reflectance near 633 nm missed the measured one by 4 percentage points in the median, but by 19 to 28 in copper, TiN and AuAl₂, and in an earlier test by 38 in VN."}, "notes": ["The spectrum is that of independent particles, without local fields or spin–orbit coupling. The free electrons' damping isn't calculated, but taken as 0.1 eV. The transitions between bands are smeared by 0.1 eV, and their lifetimes, which would smooth peaks and dips, are left out.", "A reflectance is a flat surface's at normal incidence, and the colour is that of its mirror reflection in daylight. They and ε are means over polarisations. The film is free-standing and has that mean ε, and the sunlight is AM1.5G. The sphere is far smaller than the wavelength, and a value for a range is a mean over photon energy. The dip is the lowest clear local minimum from 390 to 750 nm, and its place is only rough.", "The lowest plasmon is taken as the first energy at which ε₁ rises through zero with an ε₂ under 2, or under 5 if that zero is sharp. The strongest peak of energy loss can lie far higher. Over 8 eV ε₁ often grazes zero, so the plasmon can be many eV wide, and another zero could have counted. Its energy hasn't been tested against measurement."], "structure": {"cell": {"a": 2.876, "c": 31.519}, "sites": [["Zn", "6c", 0, 0, 0.1995], ["Zn", "6c", 0, 0, 0.4018], ["Ga", "3a", 0, 0, 0]], "relaxed_in": "r²SCAN", "starting_structure": "a calculated one from the Alexandria database"}, "values": {"unscreened_plasma_energy_of_free_electrons_eV": 10.68, "least_unscreened_plasma_energy_over_polarisations_eV": 8.9, "polarisation_of_plasmon_and_onset": "across c", "lowest_plasmon_eV": 12.56, "interband_onset_eV": null, "reflectance_percent": {"450 nm": 80, "550 nm": 80, "633 nm": 88, "650 nm": 89}, "permittivity_at_633_nm": {"ε1": -33, "ε2": 16}, "dip_in_reflectance": {"wavelength_nm": 520, "reflectance_percent": 79}, "interband_ε2": {"0.5 eV": 115, "0.75 eV": 53, "1 eV": 19, "1.25 eV": 15, "1.5 eV": 22, "2 eV": 14, "3 eV": 11, "5 eV": 1.6}, "plasmonic_quality_−ε1/ε2_at_633_nm": 2.0, "colour_CIELAB": {"L*": 93, "a*": 4, "b*": 1, "C*": 4}, "sunlight_absorbed_by_an_opaque_piece_percent": 12, "daylight_through_a_10_nm_film_percent": 15, "width_of_hyperbolic_range_eV": 0.0, "absorption_of_a_small_sphere_in_water_um2_per_um3": {"400 to 700 nm": 5.5, "700 to 1350 nm": 1.0}, "mean_interband_ε2_from_800_to_2500_nm": 40}, "ground_state": {"method": "r²SCAN", "program": "dft", "energy_above_hull_meV_per_atom": 58, "magnetic_order": "none"}, "notes_on_the_results": {"notes": ["The free electrons' plasma energy is 10.68 eV (11.5 across c and 8.9 along c). The plasmon is given for light polarised across c, where the crystal conducts best. With the transitions between bands, the lowest plasmon lies at 12.56 eV, where that polarisation's ε₁ rises through zero and ε₂, with the free electrons' part, is 0.57.", "Up to 8 eV, the mean ε₂ of the transitions between bands has local peaks of 22 at 1.5 eV and 19 at 2.4 eV. For light polarised across c, the ε₂ of the transitions between bands is already over 1 at 0.3 eV, the lowest energy that is looked at, so no onset is given. A clear window, in which it stays under 1 just above the plasmon, is looked for only where the plasmon lies under 5 eV.", "At 633 nm, by axis, ε is −35 + 6.9i across c and −27 + 35i along c. Depending on the polarisation, it reflects 94% across c and 77% along c, a contrast of 17 points.", "The absorption of a small sphere of it in water has no strong, clear peak between 0.5 and 5 eV, but rises to 48 μm² per μm³ by 5 eV. The sphere's plasmon needs ε₁ near −3.5 and a small ε₂."]}, "run_times": {"this_property": ["r²SCAN single point with independent-particle optics (5 atoms, 1,024 k-points, 56 bands, k·p interpolation between the k-points): 61 s on 4 vCPUs (AMD EPYC)."]}}